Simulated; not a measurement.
{"formula": "Er(OH)2Cl", "space_group": "P2_1/m", "property": "surface energy and band edges", "of": {"face": "(0 0 1)", "termination": "Cl, with H at 0.76 Å beneath it as cut"}, "method": {"name": "r²SCAN+rVV10 on a slab, with HSE06 for the band edges that are marked so", "program": "our DFT code", "known_error": "In our tests on ten faces, ionisation energies were on average 0.4 eV off in HSE06 and 0.8 in r²SCAN, and up to 1.1 and 1.7 too low (MgO), and seven faces' affinities 0.3 and 0.4 eV off on average, and up to 0.9 and 1.2; the surface energy is untested."}, "notes": ["Layers, chains or molecules can stay where the learned potential left them, with forces under the limit, so the outer atoms' moves are unsure.", "The cut breaks only long contacts, 27.7 H–Cl (2.45 to 2.48 Å) per nm², for the two new faces together.", "The band edges leave out the 4f levels of Er, which may really lie in the gap and set the ionisation energy or the affinity.", "The slab is bare and stoichiometric. A learned potential (PET-OMat) chose its cut and starting positions, from which r²SCAN+rVV10 relaxed it, with its middle held. A reconstruction may have been missed.", "The remaining notes are on the crystal's structure and ground state.", "Er is calculated as trivalent, with its 4f electrons held in the core, so their moment and levels are left out. Its PAW file is pslibrary's, regenerated with an added f projector that was set by agreement with VASP.", "The gap in r²SCAN+rVV10 is usually too narrow, but the 4f levels that are left out, above all Pr's and Tb's, can really lie inside a wide gap, and make the real one narrower still."], "structure": {"cell": {"a": 6.113, "b": 3.544, "c": 6.541, "beta": 106.14}, "sites": [["Er", "2e", 0.2162, 0.25, 0.3892], ["O", "2e", 0.0476, 0.25, 0.6609], ["O", "2e", 0.6044, 0.25, 0.4085], ["H", "2e", 0.1425, 0.25, 0.8067], ["H", "2e", 0.6247, 0.25, 0.2668], ["Cl", "2e", 0.7298, 0.25, 0.9275]], "relaxed_in": "r²SCAN+rVV10", "starting_structure": "a measured one from the Crystallography Open Database", "slab": {"atoms": 36, "thickness_A": 18.8, "surface_cell": {"a": 3.54, "b": 6.11, "gamma": 90.0}}}, "values": {"surface_energy_J_per_m2": 0.42, "ionisation_energy_eV": 7.7, "electron_affinity_eV": 2.45, "ionisation_energy_hse06_eV": 8.31, "electron_affinity_hse06_eV": 2.06, "gap_at_face_eV": 5.25, "tensile_surface_stress_averaged_over_directions_N_per_m": 0.1, "outer_atoms_move_out_from_slab_middle_A": {"Cl": -0.06}}, "ground_state": {"method": "r²SCAN+rVV10", "program": "our DFT code", "energy_above_hull_meV_per_atom": 0, "magnetic_order_without_4f_moments": "none"}, "run_times": {"this_property": ["The learned potential PET-OMat, first guess at the structure, which DFT may not use (12 atoms): 16 s on 4 vCPUs (AMD EPYC).", "The learned potential PET-OMat, screening and relaxations of candidate slabs, 3 runs (at most 128 atoms): from 53 s (1 face) to 6.3 min (13 faces) on 16 vCPUs, summing to 8.4 min.", "Our DFT code, r²SCAN+rVV10 relaxation in a fixed cell, 8 runs (15 k-points, cell with vacuum): from 10 s (24 atoms, 5 steps) to 25 s (48 atoms, 6 steps) on 16 vCPUs, summing to 1.9 min.", "Our DFT code, r²SCAN+rVV10 single point, 8 runs (cell with vacuum): from 8 s (24 atoms, 24 k-points) to 14 s (48 atoms, 18 k-points) on 16 vCPUs, summing to 81 s.", "Our DFT code, r²SCAN+rVV10 single point, 7 runs: from 7 s (12 atoms, 120 k-points) to 24 s (36 atoms, 8 k-points, cell with vacuum) on 4 vCPUs, summing to 1.7 min.", "Our DFT code, r²SCAN+rVV10 single point with band energies, 4 runs (bands at 28 k-points, cell with vacuum): from 18 s to 60 s (both of those: 36 atoms, 24 k-points) on 16 vCPUs, summing to 2.2 min.", "Our DFT code, r²SCAN+rVV10 single point with band energies, 2 runs (12 atoms, bands at 1 k-point): 5 s (48 k-points) and 5 s (50 k-points) on 4 vCPUs (Intel Xeon).", "Our DFT code, HSE06 single point, 5 runs: from 26 s (12 atoms, 48 k-points) to 5.0 min (36 atoms, 8 k-points, cell with vacuum) on 16 vCPUs, summing to 10 min.", "Together these used 6.7 vCPU-hours.", "These runs were for 4 cuts of its faces together."]}}